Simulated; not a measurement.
{"formula": "SnSiO3", "space_group": "R-3", "property": "relaxed structure and formation energy", "method": {"name": "r²SCAN+rVV10", "program": "dft", "known_error": "On layered crystals in our tests, it missed measured formation enthalpies by 0.08 eV per atom and volumes by 1.9% on average. Its competing phases and elements may have used any of our builds. Put on one zero, their energies agreed within 0.13 meV per atom in nine of ten, but about one magnetic run in fifty ended in another state."}, "notes": ["The values with spin–orbit coupling rest on a further run, with no atom moved. All the others leave it out.", "The hull is built from a list of measured and predicted phases of these elements, in the same method. Most of those were relaxed by a learned potential and then loosely by DFT, which in a few left the potential's cell as it was.", "The formation energy is relative to grey Sn, diamond Si and O₂ molecules.", "The gap in r²SCAN+rVV10 is typically 20 to 30% too narrow, by our tests."], "structure": {"cell": {"a": 4.69, "c": 20.961}, "sites": [["Sn", "6c", 0, 0, 0.1043], ["Si", "6c", 0, 0, 0.3333], ["O", "18f", 0.0003, 0.3714, 0.0466]], "relaxed_in": "r²SCAN+rVV10", "before_relaxation": {"source": "a calculated one from the Open Quantum Materials Database", "space_group": "R-3", "cell": {"a": 4.743, "c": 19.054}, "sites": [["Sn", "6c", 0, 0, 0.1145], ["Si", "6c", 0, 0, 0.3332], ["O", "18f", 0.0009, 0.3744, 0.0515]]}}, "values": {"formation_energy_eV_per_atom": -2.369, "energy_above_hull_meV_per_atom": 50, "cohesive_energy_eV_per_atom": 5.73, "band_gap_eV": 1.77, "gap_is_direct": false, "least_direct_gap_eV": 3.24, "density_g_per_cm3": 4.86, "volume_Å3_per_atom": 13.31, "magnetic_order": "none", "formation_energy_with_spin_orbit_eV_per_atom": -2.364, "band_gap_with_spin_orbit_eV": 1.77, "least_direct_gap_with_spin_orbit_eV": 3.24, "dimensions_of_bonding": 2, "is_polar": false, "nearest_neighbours_Å": {"Si–O": 1.77, "Sn–O": 2.12}, "neighbours": {"Sn": "3 O at 2.12 Å [SnO₃ trigonal pyramid]", "Si": "6 O at 1.77 Å [SiO₆ octahedron, angles 81 to 95°]", "O": "2 Si at 1.77 Å (99° apart) and 1 Sn at 2.12 Å"}, "shortest_distances_of_other_pairs_Å": {"Si–Si": 2.71, "Sn–Si": 3.48, "Sn–Sn": 3.76}, "lowest_mixture_of_other_formulas": [{"formula": "SiO2", "space_group": "P3_221", "share_of_atoms": 0.6, "formation_energy_eV_per_atom": -3.055, "structure_is_from": "the Materials Project"}, {"formula": "SnO2", "space_group": "P4_2/mnm", "share_of_atoms": 0.3, "formation_energy_eV_per_atom": -1.953, "structure_is_from": "the Materials Project"}, {"formula": "Sn", "share_of_atoms": 0.1}], "energy_above_that_mixture_meV_per_atom": 50}, "notes_on_the_results": {"notes": ["DFT reaches this structure both by itself and after a learned potential has taken the relaxation's first steps. No distortion of lower symmetry was looked for, except any that an order of spins or orbitals brings, so the crystal may be unstable against one.", "Through its 3 O, Sn shares corners with 6 Si. Through its 6 O, Si shares edges with 3 Si, and corners with 6 Sn.", "The strongest bonds, judged by their lengths, form layers, and the shortest contact between those is Sn–Sn at 3.76 Å.", "Another structure of this formula, one from the Materials Project in space group P2/c, lies 12 meV per atom below the crystal. That structure has a formation energy of −2.380 eV per atom and 14.5 Å³ per atom, and is listed with 60 atoms in its primitive cell. On its own mesh of k-points, that structure's gap is 2.7 eV in r²SCAN+rVV10.", "No moments survive from a start with parallel spins.", "The band gap is indirect, from Γ to a point near k = (0.33, 0.29, 0.33). The least direct gap lies at a point near k = (0.26, 0.24, 0.82). Here k is in the reciprocal axes of the conventional cell."]}, "run_times": {"relaxation_and_ground_state": ["The learned potential PET-MAD, first guess at the structure, which DFT may not use (10 atoms): 11 s on 4 vCPUs (Intel Xeon).", "r²SCAN+rVV10 single point, 3 runs (10 atoms): from 6 s (49 k-points) to 8 s (81 k-points, spin-polarised) on 4 vCPUs (AMD EPYC), summing to 21 s.", "r²SCAN+rVV10 relaxation, 3 runs (10 atoms): from 9 s to 12 s (both of those: 49 k-points, 6 steps) on 4 vCPUs (AMD EPYC), summing to 33 s.", "r²SCAN+rVV10 relaxation (10 atoms, 320 k-points, 2 steps): 7 s on 16 vCPUs (AMD EPYC).", "r²SCAN+rVV10 single point with band energies, 3 runs (10 atoms, 81 k-points): from 9 s (bands at 69 k-points) to 9 s (bands at 38 k-points) on 4 vCPUs (AMD EPYC), summing to 27 s.", "r²SCAN+rVV10+SOC single point with band energies (10 atoms, 49 k-points, bands at 12 k-points): 6 s on 16 vCPUs (AMD EPYC).", "Together these used 9.6 vCPU-minutes."]}}